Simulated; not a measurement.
{"formula": "BiTaF8", "space_group": "P2_1/m", "property": "refractive index and optical absorption", "method": {"name": "r²SCAN+rVV10 by independent particles, moved to HSE06's gap, without excitons, local fields, phonons or spin–orbit coupling", "program": "dft", "known_error": "In our tests on 54 crystals with direct gaps over 1.2 eV, it missed the refractive index measured below the gap by 3% on average, while Abbe numbers were about a quarter too high, and absorption near the edge was often only half the measured."}, "notes": ["Local fields would lower the index and the absorption most for light polarised perpendicular to its layers. In our tests on four layered semiconductors, that index less the one within the layers was 0.2 to 0.6 too high, so a large birefringence may be half the real one, and a small one many times too small or of the wrong sign. If p, d or f levels of Bi form a band edge, spin–orbit coupling mixes them, which can brighten a weak or forbidden transition, though not one that parity forbids.", "The onsets share the error of HSE06's gap. We have no test on such crystals, and in our tests on other compounds of early transition metals HSE06 was usually wider than the measured gap, mostly an edge of absorption, by 0.4 to 1.0 eV.", "Coordinates of k are in the reciprocal axes of the conventional cell.", "The remaining notes are on the crystal's structure and ground state.", "Without spin–orbit coupling, the gap in r²SCAN+rVV10 of a compound of Pb, Bi or Po can be far wider than the real one, as it is in PbTe and Bi₂Te₃.", "With spin–orbit coupling a gap in r²SCAN+rVV10 is usually too narrow, so it needn't be nearer the real one than the gap without."], "caution": "Some of these results are doubtful; see the notes after them.", "structure": {"cell": {"a": 6.305, "b": 6.737, "c": 7.089, "beta": 104.58}, "sites": [["Bi", "2e", 0.0712, 0.25, 0.4247], ["Ta", "2e", 0.6896, 0.25, 0.8152], ["F", "2e", 0.4525, 0.25, 0.9244], ["F", "2e", 0.5016, 0.25, 0.5605], ["F", "2e", 0.8842, 0.25, 0.0727], ["F", "2e", 0.9575, 0.25, 0.7157], ["F", "4f", 0.196, 0.5338, 0.6097], ["F", "4f", 0.2777, 0.029, 0.2019]], "relaxed_in": "r²SCAN+rVV10", "starting_structure": "a guess, made by putting other elements into another crystal's structure, and relaxing or resizing it with learned potentials"}, "values": {"refractive_index_at_long_wavelengths": 1.63, "electronic_permittivity": 2.67, "refractive_index_at_589_nm": 1.65, "refractive_index_at_589_nm_by_polarisation": {"at 5° from c": 1.63, "nearly perpendicular to the bc plane": 1.65, "along b": 1.67}, "birefringence_at_long_wavelengths": 0.037, "birefringence_at_589_nm": 0.039, "abbe_number": 51, "onset_of_direct_absorption_at_1_per_μm_eV": 6.29, "onset_above_band_gap_eV": 0.07, "onset_of_direct_absorption_at_10_per_μm_eV": 6.65, "direct_absorption_at_589_nm_per_μm": 0, "efficiency_of_an_ideal_solar_cell_0.5_μm_thick_by_direct_absorption_percent": 0.0}, "ground_state": {"method": "r²SCAN+rVV10", "program": "dft", "energy_above_hull_meV_per_atom": 10, "magnetic_order": "none"}, "notes_on_the_results": {"notes": ["Every transition is moved up by 1.06 eV, which makes the least direct gap 6.29 eV, as in HSE06. The band gap in HSE06 is 6.21 eV, and without phonons nothing is absorbed between the two.", "The transition across r²SCAN+rVV10's least direct gap, at a point near k = (0.33, 0, −0.12), is weak: its Kane energy 2|p|²/m is 0.15 eV, as a mean over polarisations. The first transition at that point whose mean Kane energy is 1 eV or more lies 1.27 eV higher.", "The polarisations' onsets lie close together: their spread, from where one reaches 1 per μm to where all do, is 0.05 eV.", "Up to 13 eV, the mean ε₂, smoothed, has peaks of 0.41 at 6.6 eV and 6.6 at 9.0 eV.", "Spin–orbit coupling, which is left out, narrows the least direct gap by 0.50 eV, and may move the onsets by as much."]}, "run_times": {"this_property": ["HSE06 single point with band energies (20 atoms, 3×3×3 k-mesh, bands at 9 k-points): 29 s on 16 vCPUs (AMD EPYC).", "r²SCAN+rVV10 single point with independent-particle optics (20 atoms, 60 k-points, 72 empty bands): 18 min on 4 vCPUs (AMD EPYC).", "r²SCAN+rVV10 single point with independent-particle optics (20 atoms, 60 k-points, 1 k-point for the optics, 49 empty bands): 14 s on 16 vCPUs (AMD EPYC).", "Together these used 82 vCPU-minutes."]}}